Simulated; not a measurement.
{"formula": "CaRhO3", "space_group": "Cmcm", "property": "magnetocrystalline anisotropy and orbital moments", "method": {"name": "r²SCAN with spin–orbit coupling, by second variation with a local stand-in for r²SCAN's exchange–correlation kernel in the spins' response", "program": "dft", "known_error": "On 20 ferromagnetic metals in our tests, given their measured structures and orders, it had the measured easy direction for 15 and the anisotropy constant within a factor of two for 10, but another order can reverse its sign."}, "notes": ["These values belong to the calculated collinear order, which may well not be the real one, and another order would have others.", "The finest k-mesh has 3,200 points, with 71 empty bands and a smearing of 0.1 eV.", "An element's sites are numbered as they come in the structure.", "The remaining notes are on the crystal's structure and ground state.", "Without a U, r²SCAN can turn an insulating oxide or halide with moments into a metal.", "r²SCAN can give a metal moments that are too large, or that the real one lacks, and can choose the wrong order."], "caution": "The crystal's structure or ground state is in some doubt; see the notes after the results.", "values": {"anisotropy_constant_MJ_per_m3": null}, "structure": {"cell": {"a": 3.107, "b": 9.797, "c": 7.284}, "sites": [["Ca", "4c", 0, 0.2502, 0.25], ["Rh", "4a", 0, 0, 0], ["O", "4c", 0, 0.9245, 0.25], ["O", "8f", 0, 0.3731, 0.552]], "relaxed_in": "r²SCAN", "starting_structure": "a calculated one from the Materials Project"}, "ground_state": {"method": "r²SCAN", "program": "dft", "energy_above_hull_meV_per_atom": 0, "magnetic_order": "ferromagnetic", "kind_of_order_is_decided_in_this_method": false}, "notes_on_the_results": {"notes": ["None of the figures below is given as a value, since it is an oxide or a halide that comes out as a metal, which is often false and then spoils the anisotropy.", "Spin–orbit coupling is added to the collinear state by second variation. In r²SCAN the spin moments within atomic spheres are Rh 0.49, O1 0.17, O2 0.10 μB. The net spin moment gives μ₀M = 0.21 T.", "The easiest direction comes out as a. Spins along c cost 0.056 meV per magnetic atom more, and along b, the hardest, 0.071. The barrier between the first two is K = 0.163 MJ/m³, to within about 0.381 from the k-points and their smearing.", "Orbital moments within atomic spheres, in second variation, with the spins along a and then along c, and positive where parallel to the atom's spin: Rh 0.023 and 0.071; O1 0.002 and 0.013; O2 0.008 and 0.002 μB.", "The remaining notes are on the crystal's structure and ground state.", "The magnetic order is undecided, since the lowest states are too close to rank with confidence.", "The ground state leaves out spin–orbit coupling, which is strong on Rh, and can change or remove the moments, and with them the order and any gap."]}, "run_times": {"this_property": ["r²SCAN single point with force-theorem magnetic anisotropy, 2 runs (10 atoms, 400 k-points, spin-polarised): 15 s and 53 s (3,200-point k-mesh for the non-self-consistent bands) on 16 vCPUs (AMD EPYC).", "pymatgen, Ewald sums of magnetic dipoles: 1 s on 4 vCPUs (Intel Xeon).", "Together these used 18 vCPU-minutes."]}}